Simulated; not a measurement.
{"fragment": "MoHCp2", "formula": "MoC10H11", "abbreviations": {"Cp": "cyclopentadienyl, C5H5"}, "face": "Mo(110)", "about": "Part of a network of reactions for the thermal atomic layer deposition of Mo on itself. The slab was cut from the crystal at rev-vdW-DF2's lattice (a = 3.149 Å), and is 6.7 Å thick, with its lowest 50% of atoms held. In rev-vdW-DF2's tests of this slab with Cl, CO and an adatom, a finer k-mesh than the energies' moved an energy of adsorption by up to 0.03 eV (1.5%), a wider cell (where the site was the same) by 0.02 eV (0.8%), and more held layers by 0.02 eV (0.9%), where the percentages are of those energies' mean size. ", "method": "Plane-wave PAW DFT. rev-vdW-DF2 made the structures and vibrations, from starts that learned potentials proposed, and r²SCAN+rVV10, optB88-vdW and RPBE are single points on those structures. optB88-vdW is close kin to rev-vdW-DF2, so their agreement shows little, and RPBE has no dispersion, so it binds large fragments too weakly. A star marks what is adsorbed. Each fragment is alone in its cell on a clean face, where a film that grows is crowded and rough. Energies are electronic, with no zero-point energy unless they say so. The slab is Mo100, with its lowest 50 atoms held, in a cell of 1.75 nm² by 25 Å, with a dipole correction. Its k-mesh is 2×2 shifted for structures and 3×3 for energies, which are extrapolated from a Gaussian smearing of 0.2 eV. Each energy had a search for lower electronic states. rev-vdW-DF2's also tested for a magnet, and the other methods have spin only where it found one. Free molecules and solids were relaxed in rev-vdW-DF2 too, in cells and meshes of their own, and each method has one cutoff for them and the slab. Atoms count as bonded within 1.22 times the sum of their covalent radii plus 0.1 Å, and hollows of different stacking aren't told apart. Wavenumbers are with the slab held still, so by the reduced mass the stretch of a bond to one of its atoms is too low, by up to about half where that atom is much the lighter.", "search": "The learned potential PET-MAD relaxed 112 starts, which were made by docking it at random sites. It then tried 96 changes to the lowest. Another learned potential relaxed 144 more starts. DFT relaxed 4 of the proposed structures.", "known_errors": ["Against 9 binding energies of H, O and small molecules on Ru, Rh and Ir, derived from measurements, the mean absolute error was 0.33 eV (29% of the mean size) in rev-vdW-DF2, 0.49 (43%) in r²SCAN+rVV10, 0.33 (29%) in optB88-vdW and 0.29 (25%) in RPBE. In rev-vdW-DF2, all of them were too strong. RPBE's error is mostly that of NH₃ and two alkanes, which it binds too weakly or not at all. In rev-vdW-DF2, 7 differences between them of over 0.2 eV (0.61 on average) were 25% off, and 100% had the right sign. So rev-vdW-DF2 missed our pass mark (0.2 eV and 25%, with differences under 50% off and 85% right in sign). Trends between faces are barely tested. No measured case had a halogen, a precursor or a large ligand, or was on Mo or a compound.", "In all 26 whole reactions that were checked against tabulated enthalpies (of metal halides, carbonyls and RuO₄), all four methods put the way from the gaseous precursor to the film too far uphill, by a mean 1.6 to 1.9 eV a molecule (47% to 57% of the mean size). Their spread doesn't show this error, and how it's shared among the steps is unknown.", "A random 75 early fragments were searched again, about three times as hard and from another seed. In rev-vdW-DF2 that found a state over 0.1 eV lower (3% of a mean formation energy) in 6 of them, by at most 0.8 eV. The larger ones among them had had about 50 to 65 starts on PET-MAD, where later ones have 112."], "first_starts_that_became_something_else_on_PET-MAD": {"MoCp2* + H*": 18, "MoH(cyclo[CCHCHCHCH])(Cp)* + H*": 3, "Mo(cyclo[CCHCHCHCH])(Cp)* + 2 H*": 1, "MoH(cyclo[CCHCHCHCH])2* + 2 H*": 1, "others": 2}, "formation_energy_eV": {"reaction": "Mo(solid) + 10 CH4(g) → MoHCp2* + 14.5 H2(g)", "rev-vdW-DF2": 7.68, "r²SCAN+rVV10": 8.74, "optB88-vdW": 7.85, "RPBE": 11.15, "range": "3.47 eV, 39% of their mean size (1.06 eV without RPBE)", "signs": "agree"}, "in_rev-vdW-DF2": {"bonded": "Mo to 4 Mo; C to 1 Mo (×2); C to 2 Mo (×4); H to 1 Mo", "bonds_to_the_slab_Å": {"Mo1–Mo(s)": [2.6, 2.67, 2.79, 3.12], "C4–Mo(s)": [2.6], "C12–Mo(s)": [2.33, 2.62], "C14–Mo(s)": [2.33, 2.58], "C16–Mo(s)": [2.17], "C18–Mo(s)": [2.32, 2.65], "C20–Mo(s)": [2.33, 2.62], "H22–Mo(s)": [1.89]}, "own_bonds_Å": {"Mo1–C2": 2.36, "Mo1–C4": 2.32, "C2–C4": 1.44, "Mo1–C6": 2.33, "C4–C6": 1.43, "Mo1–C8": 2.34, "C6–C8": 1.42, "Mo1–C10": 2.34, "C2–C10": 1.42, "C8–C10": 1.44, "C12–C14": 1.49, "Mo1–C16": 2.44, "C14–C16": 1.49, "Mo1–H17": 2.12, "C16–C18": 1.49, "C12–C20": 1.49, "C18–C20": 1.49, "Mo1–H22": 1.88}, "bader_charge_e": -1.32, "bader_charges_e": {"Mo1": 0.69, "C2": -0.13, "C4": -0.23, "C6": -0.11, "C8": -0.14, "C10": -0.13, "C12": -0.26, "C14": -0.24, "C16": -0.33, "C18": -0.24, "C20": -0.26}, "work_function_eV": {"clean": 4.84, "with_it": 3.99}, "d_band_centre_of_the_bonded_atoms_when_clean_eV": -0.2, "largest_move_of_a_slab_atom_Å": 0.18, "wavenumbers_cm-1": "54 69 99 106 111 120 157 189 197 267 278 309 320 349 404 492 527 534 565 575 699 702 746 756 762 770 794 802 806 833 840 860 877 899 914 918 953 958 965 1008 1015 1024 1043 1081 1086 1141 1189 1191 1210 1244 1275 1310 1318 1342 1384 1392 2639 2679 3024 3027 3040 3051 3122 3131 3138 3147", "poses_and_their_eV_above_it_on_the_structures_mesh": [["Mo to 4 Mo; C to 1 Mo (×2); C to 2 Mo (×4); H to 1 Mo", 0.0], ["Mo to 4 Mo; C to 3 Mo; C to 1 Mo (×4); C to 2 Mo; H to 1 Mo (×2)", 0.01], ["Mo to 4 Mo; C to 1 Mo (×4); C to 2 Mo (×2); H to 1 Mo (×2)", 0.32]], "structure_Å": "Mo1 0.00 0.00 2.10; C2 -2.07 -0.28 3.20; H3 -2.83 -1.01 2.91; C4 -1.96 1.07 2.71; H5 -2.77 1.62 2.16; C6 -0.89 1.71 3.42; H7 -0.58 2.74 3.28; C8 -0.31 0.75 4.29; H9 0.53 0.93 4.97; C10 -1.04 -0.48 4.15; H11 -0.84 -1.41 4.68; C12 3.39 -3.41 2.08; H13 3.65 -4.27 2.71; C14 1.98 -2.94 2.08; H15 1.20 -3.55 2.54; C16 1.94 -1.47 2.28; H17 1.44 -1.09 3.22; C18 3.35 -1.02 2.08; H19 3.67 -0.08 2.55; C20 4.25 -2.20 2.09; H21 5.16 -2.17 2.70; H22 1.47 1.12 1.76; Mo(s) 0.70 1.46 0.06; Mo(s) 1.55 -1.28 0.16; Mo(s) -2.03 1.31 0.13; Mo(s) -1.18 -1.27 0.07; Mo(s) 2.48 -3.83 -0.02; Mo(s) 5.13 -3.74 0.16; Mo(s) 4.32 -1.21 -0.02"}, "notes_on_the_results": {"doubts": ["It has a ring that lies on the slab, and holds its Mo by only one carbon, so it's well on the way to splitting."]}, "run_times": ["a search for a fragment's poses with the learned potential PET-MAD (122 atoms): 903 s on 16 vCPUs (AMD EPYC).", "relaxations with a learned potential, and not DFT (122 atoms): 33 s on one shared H100.", "rev-vdW-DF2 relaxation of a slab, 5 runs (100 to 122 atoms): 112 to 866 s each on 16 vCPUs (AMD EPYC).", "rev-vdW-DF2 single point on a slab, with a search for lower electronic states, 4 runs (100 to 122 atoms): 64 to 669 s each on 16 vCPUs (AMD EPYC).", "r²SCAN+rVV10 single point on a slab, with a search for lower electronic states, 2 runs (100 to 122 atoms): 253 to 392 s each on 16 vCPUs (AMD EPYC).", "optB88-vdW single point on a slab, with a search for lower electronic states, 2 runs (100 to 122 atoms): 78 to 130 s each on 16 vCPUs (AMD EPYC).", "RPBE single point on a slab, with a search for lower electronic states, 2 runs (100 to 122 atoms): 63 to 136 s each on 16 vCPUs (AMD EPYC).", "rev-vdW-DF2 force constants of an adsorbate by finite differences in the DFT code, 4 runs (122 atoms): 1,424 to 1,699 s each on 16 vCPUs (AMD EPYC)."]}